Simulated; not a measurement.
{"formula": "Mn7O12", "space_group": "Im-3", "property": "Bader charges", "method": {"name": "r²SCAN+U (U = 1.7 eV on Mn), with Bader's analysis of the density", "program": "our DFT code", "known_error": "In our tests on over 100 crystals, our DFT code's and VASP's mean charges of an element differed by 0.01 e in the median, and by about 0.3 e at most, in perchlorates, where our DFT code's match a calculation with all the electrons."}, "notes": ["Sites are numbered by element in the order of the structure's list, and are given only where an element's atoms differ by 0.05 e or more.", "A Bader charge is not an oxidation state: in a salt it's usually smaller, and in an alloy it also counts how the atoms share the space.", "Our own script averages the atoms' charges, and gives any maximum of the density on a bond between two like atoms of a non-metal or metalloid to those atoms.", "Electrons between the atoms, as in an electride, count as an atom's unless the density has a maximum there.", "The remaining notes are on the crystal's structure and ground state.", "r²SCAN+U can choose the wrong magnetic order, or give one to a crystal that really has none."], "caution": "The crystal's structure or ground state is in some doubt; see the notes after the results.", "values": {"mean_charges_e": {"Mn": 1.93, "O": -1.13}, "charges_of_unlike_sites_e": {"Mn1": 1.84, "Mn2": 2.0}, "mean_basin_volumes_Å3": {"Mn": 7.5, "O": 11.4}}, "structure": {"cell": {"a": 7.247}, "sites": [["Mn", "6b", 0, 0.5, 0.5], ["Mn", "8c", 0.25, 0.25, 0.25], ["O", "24g", 0, 0.1881, 0.3148]], "relaxed_in": "r²SCAN+U (U = 1.7 eV on Mn)", "starting_structure": "a calculated one from the Materials Project"}, "ground_state": {"method": "r²SCAN+U", "program": "our DFT code", "energy_above_hull_meV_per_atom": 41, "magnetic_order": "ferromagnetic", "kind_of_order_is_decided_in_this_method": false}, "notes_on_the_results": {"notes": ["The remaining notes are on the crystal's structure and ground state.", "The crystal comes out as a metal with its U, which suits insulators: a U favours moments, and an order of charges or orbitals that would open a gap can be missed."]}, "run_times": {"this_property": ["Our DFT code, r²SCAN+U single point with Bader charges (19 atoms, 8×8×8 k-mesh, spin-polarised): 23 s on 16 vCPUs (AMD EPYC)."]}}